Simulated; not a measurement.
{"formula": "ZnVO3", "space_group": "Pnma", "property": "phonon spectrum", "method": {"name": "harmonic phonons by finite displacements in r²SCAN+U", "program": "The DFT code for the forces and phonopy 4.13 for the interpolation, with our own scripts for the force constants and sums", "known_error": "In our tests of r²SCAN on magnetic insulators, mostly with a U, the highest optical frequency at Γ, without any longitudinal shift, was typically 1% from the measured one and at worst 35% (17 crystals), and the entropy, which lacks the spins' part, up to 22% too low (4)."}, "notes": ["The force constants are from frozen waves at 8 distinct wavevectors, on a superlattice that is at least 10 Å across.", "The LO–TO splitting is from Born charges and ε∞ found by perturbation theory with PBEsol+U, on the crystal as relaxed in PBEsol+U, with a U of 2.4 eV on V, so the longitudinal modes and the highest frequency are less sure than the rest.", "The optical frequencies at Γ are without the shift of the longitudinal modes.", "The sums over the modes are given whether or not the crystal survives to each temperature, and leave out anharmonicity, thermal expansion and the spins' part.", "An instability between the calculated wavevectors could be missed, as could a weak one to a uniform strain.", "The Debye temperature is that of a Debye spectrum with the same mean frequency, and can lie far from the usual one, which rests on the sound waves.", "The dispersion's lines are in the reciprocal axes of the conventional cell, and run from Γ up to the wave that doubles the primitive cell. A point with * is interpolated, which is least sure for the lowest branches, and can make a real mode imaginary. At ζ = 0 the longitudinal modes have their shift for that direction.", "Wavevectors q are in the reciprocal axes of the conventional cell.", "The remaining notes are on the crystal's structure and ground state.", "r²SCAN+U can choose the wrong magnetic order, or give one to a crystal that really has none.", "A U can give moments to a compound with one d electron that really has none, as it does the metal SrVO₃, and VO₂, whose ions really pair."], "caution": "The crystal's structure or ground state is in some doubt; see the notes after the results.", "values": {"has_imaginary_modes": false, "highest_frequency_cm-1": 755, "optical_frequencies_at_gamma_cm-1": [20, 82, 119, 121, 126, 128, 138, 144, 150, 162, 178, 185, 186, 189, 190, 200, 216, 225, 239, 249, 277, 283, 285, 287, 297, 310, 321, 331, 338, 365, 383, 387, 392, 395, 407, 407, 439, 454, 456, 463, 478, 483, 487, 507, 511, 513, 521, 527, 536, 536, 537, 577, 581, 598, 667, 741, 746], "highest_longitudinal_frequency_at_gamma_cm-1": 755, "frequencies_at_zone_boundary_cm-1": {"q = (0, 1/2, 0)": [58, 58, 82, 82, 86, 86, 124, 124, 147, 147, 154, 154, 178, 178, 182, 182, 195, 195, 217, 217, 255, 255, 277, 277, 281, 281, 301, 301, 316, 316, 350, 350, 386, 386, 392, 392, 415, 415, 428, 428, 451, 451, 493, 493, 500, 500, 512, 512, 514, 514, 524, 524, 558, 558, 586, 586, 674, 674, 745, 745], "q = (1/2, 0, 1/2)": [64, 64, 99, 99, 121, 121, 128, 128, 134, 134, 139, 139, 168, 168, 172, 172, 207, 207, 239, 239, 258, 258, 272, 272, 298, 298, 313, 313, 346, 346, 366, 366, 373, 373, 388, 388, 399, 399, 402, 402, 442, 442, 461, 461, 492, 492, 496, 496, 527, 527, 532, 532, 540, 540, 632, 632, 714, 714, 718, 718], "q = (1/2, 0, 0)": [74, 74, 94, 94, 112, 112, 117, 117, 149, 149, 162, 162, 171, 171, 200, 200, 257, 257, 259, 259, 274, 274, 290, 290, 293, 293, 323, 323, 325, 325, 358, 358, 360, 360, 389, 389, 406, 406, 422, 422, 426, 426, 477, 477, 489, 489, 513, 513, 517, 517, 538, 538, 549, 549, 602, 602, 727, 727, 752, 752], "q = (0, 1/2, 1/2)": [96, 96, 103, 103, 110, 110, 121, 121, 142, 142, 154, 154, 203, 203, 207, 207, 254, 254, 270, 270, 273, 273, 285, 285, 295, 295, 306, 306, 318, 318, 337, 337, 378, 378, 391, 391, 409, 409, 415, 415, 462, 462, 469, 469, 492, 492, 494, 494, 510, 510, 533, 533, 538, 538, 602, 602, 723, 723, 729, 729], "q = (0, 0, 1/2)": [97, 97, 101, 101, 121, 121, 125, 125, 136, 136, 153, 153, 183, 183, 184, 184, 223, 223, 260, 260, 262, 262, 283, 283, 292, 292, 307, 307, 322, 322, 335, 335, 365, 365, 392, 392, 412, 412, 428, 428, 460, 460, 466, 466, 494, 494, 500, 500, 502, 502, 533, 533, 543, 543, 600, 600, 721, 721, 729, 729], "q = (1/2, 1/2, 0)": [100, 100, 100, 100, 113, 113, 113, 113, 138, 138, 138, 138, 233, 233, 233, 233, 264, 264, 264, 264, 297, 297, 297, 297, 307, 307, 307, 307, 329, 329, 329, 329, 377, 377, 377, 377, 410, 410, 410, 410, 450, 450, 450, 450, 498, 498, 498, 498, 527, 527, 527, 527, 579, 579, 579, 579, 741, 741, 741, 741], "q = (1/2, 1/2, 1/2)": [108, 108, 108, 108, 109, 109, 109, 109, 144, 144, 144, 144, 171, 171, 171, 171, 249, 249, 249, 249, 264, 264, 264, 264, 331, 331, 331, 331, 351, 351, 351, 351, 372, 372, 372, 372, 410, 410, 410, 410, 446, 446, 446, 446, 487, 487, 487, 487, 520, 520, 520, 520, 596, 596, 596, 596, 719, 719, 719, 719]}, "dispersion_cm-1": {"(ζ, 0, 0)": {"ζ = 0": [0, 0, 0, 82, 85, 119, 121, 126, 128, 138, 144, 150, 163, 178, 185, 189, 190, 197, 216, 225, 239, 249, 253, 277, 283, 287, 297, 310, 321, 331, 338, 365, 366, 383, 387, 392, 395, 407, 432, 454, 456, 463, 478, 483, 487, 500, 507, 511, 513, 521, 527, 536, 536, 544, 577, 581, 667, 741, 746, 755], "ζ = 1/4*": [62, 67, 89, 102, 115, 117, 120, 120, 136, 141, 145, 155, 165, 176, 196, 202, 204, 222, 239, 252, 256, 265, 268, 269, 296, 300, 309, 321, 330, 336, 353, 360, 363, 365, 376, 384, 393, 408, 410, 445, 446, 466, 468, 484, 489, 493, 504, 510, 514, 528, 533, 534, 541, 542, 591, 593, 682, 747, 750, 753], "ζ = 1/2": [74, 74, 94, 94, 112, 112, 117, 117, 149, 149, 162, 162, 171, 171, 200, 200, 257, 257, 259, 259, 274, 274, 290, 290, 293, 293, 323, 323, 325, 325, 358, 358, 360, 360, 389, 389, 406, 406, 422, 422, 426, 426, 477, 477, 489, 489, 513, 513, 517, 517, 538, 538, 549, 549, 602, 602, 727, 727, 752, 752]}, "(0, ζ, 0)": {"ζ = 0": [0, 0, 0, 20, 89, 119, 121, 126, 128, 138, 144, 162, 163, 178, 185, 186, 189, 190, 200, 222, 239, 249, 277, 283, 285, 287, 297, 310, 321, 331, 338, 365, 374, 383, 387, 392, 407, 407, 439, 454, 456, 456, 463, 483, 487, 505, 507, 511, 513, 527, 536, 536, 537, 577, 581, 598, 652, 667, 741, 746], "ζ = 1/4*": [32, 44, 45, 79, 82, 117, 118, 123, 125, 141, 165, 169, 171, 172, 183, 184, 188, 191, 199, 231, 233, 256, 272, 282, 288, 291, 295, 318, 319, 322, 326, 362, 380, 383, 391, 395, 404, 412, 436, 442, 450, 460, 469, 489, 495, 503, 508, 513, 514, 521, 530, 531, 544, 574, 579, 594, 662, 673, 742, 746], "ζ = 1/2": [58, 58, 82, 82, 86, 86, 124, 124, 147, 147, 154, 154, 178, 178, 182, 182, 195, 195, 217, 217, 255, 255, 277, 277, 281, 281, 301, 301, 316, 316, 350, 350, 386, 386, 392, 392, 415, 415, 428, 428, 451, 451, 493, 493, 500, 500, 512, 512, 514, 514, 524, 524, 558, 558, 586, 586, 674, 674, 745, 745]}, "(0, 0, ζ)": {"ζ = 0": [0, 0, 0, 20, 82, 119, 126, 128, 131, 138, 144, 150, 163, 178, 185, 186, 189, 190, 200, 216, 225, 249, 277, 283, 285, 287, 297, 310, 321, 322, 331, 354, 376, 383, 387, 395, 407, 407, 439, 454, 456, 462, 478, 483, 486, 487, 507, 513, 521, 526, 527, 536, 536, 537, 577, 598, 667, 693, 741, 746], "ζ = 1/4*": [59, 64, 90, 106, 113, 121, 123, 124, 130, 134, 138, 144, 179, 180, 186, 201, 204, 206, 226, 226, 237, 244, 262, 283, 292, 295, 308, 314, 324, 346, 349, 354, 358, 374, 385, 390, 391, 409, 432, 444, 455, 457, 468, 480, 492, 495, 497, 508, 514, 517, 522, 535, 542, 544, 587, 602, 682, 706, 739, 744], "ζ = 1/2": [97, 97, 101, 101, 121, 121, 125, 125, 136, 136, 153, 153, 183, 183, 184, 184, 223, 223, 260, 260, 262, 262, 283, 283, 292, 292, 307, 307, 322, 322, 335, 335, 365, 365, 392, 392, 412, 412, 428, 428, 460, 460, 466, 466, 494, 494, 500, 500, 502, 502, 533, 533, 543, 543, 600, 600, 721, 721, 729, 729]}}, "density_of_states": {"bin_width_cm-1": 40, "percent_of_modes": [0, 1, 9, 9, 5, 6, 8, 8, 7, 8, 6, 6, 10, 7, 3, 2, 0, 2, 4]}, "mean_frequency_cm-1": 351, "mean_frequency_by_element_cm-1": {"Zn": 162, "V": 293, "O": 433}, "debye_temperature_of_the_mean_frequency_K": 674, "widest_gap_cm-1": 20, "branch_groups": [{"branches": 56, "range_cm-1": [0, 632], "kinetic_energy_percent": {"O": 58, "Zn": 21, "V": 21}}, {"branches": 4, "range_cm-1": [652, 755], "kinetic_energy_percent": {"O": 93}}], "zero_point_energy_meV_per_atom": 65.3, "vibrational_free_energy_meV_per_atom": {"50 K": 65, "100 K": 64, "200 K": 55, "298 K": 40, "600 K": -45, "1000 K": -213}, "vibrational_entropy_J_per_K_mol_atoms": {"50 K": 1.0, "100 K": 4.2, "200 K": 12.0, "298 K": 18.9, "600 K": 34.0, "1000 K": 46.2}, "isochoric_heat_capacity_J_per_K_mol_atoms": {"50 K": 2.5, "100 K": 7.4, "200 K": 15.2, "298 K": 19.3, "600 K": 23.2, "1000 K": 24.3}, "isochoric_specific_heat_at_298_K_J_per_g_K": 0.587, "mean_on_site_force_constant_N_per_m": {"Zn": 132, "V": 315, "O": 200}, "rms_displacement_along_one_axis_at_298_K_Å": {"Zn": 0.085, "V": 0.063, "O": 0.075}, "rms_displacement_along_one_axis_at_0_K_Å": {"Zn": 0.044, "V": 0.038, "O": 0.054}, "rms_displacement_by_axis_at_298_K_Å": {"Zn": {"a": 0.081, "b": 0.092, "c": 0.082}, "V": {"a": 0.059, "b": 0.065, "c": 0.065}, "O": {"a": 0.074, "b": 0.079, "c": 0.073}}}, "structure": {"cell": {"a": 5.065, "b": 7.505, "c": 5.073}, "sites": [["Zn", "4c", 0.0327, 0.25, 0.4917], ["V", "4a", 0, 0, 0], ["O", "4c", 0.4281, 0.25, 0.3886], ["O", "8d", 0.1912, 0.5612, 0.3317]], "relaxed_in": "r²SCAN+U (U = 1 eV on V)", "starting_structure": "a calculated one from the Alexandria database"}, "ground_state": {"method": "r²SCAN+U", "program": "dft", "energy_above_hull_meV_per_atom": 73, "magnetic_order": "antiferromagnetic"}, "notes_on_the_results": {"notes": ["The zone's boundary is listed only where a wave doubles the cell. The softest mode there has 56% of its kinetic energy on O, 28% on Zn and 16% on V. O moves furthest.", "The forces are those of its calculated antiferromagnetic order at 0 K.", "The remaining notes are on the crystal's structure and ground state.", "Another structure of this formula, one built by analogy with a form of MgVO₃, in space group Cmcm, lies 68 meV per atom below the crystal."]}, "run_times": {"this_property": ["r²SCAN+U single point, 81 runs (spin-polarised): from 21 s (20 atoms, 256 k-points) to 5.5 min (40 atoms, 128 k-points) on 16 vCPUs, summing to 3.4 h.", "PBEsol+U single point, 4 runs (20 atoms, spin-polarised): from 15 s (24 k-points, light settings) to 32 s (75 k-points) on 4 vCPUs (Intel Xeon), summing to 96 s.", "PBEsol+U single point (20 atoms, 192 k-points, spin-polarised): 15 s on 16 vCPUs (Intel Xeon).", "PBEsol+U search for the lowest filling of the orbitals, 2 runs (20 atoms, 18 k-points, spin-polarised, light settings): 16 s to 2.4 min each on 4 vCPUs (Intel Xeon).", "PBEsol+U relaxation (20 atoms, 96 k-points, spin-polarised, 6 steps): 18 s on 16 vCPUs (Intel Xeon).", "PBEsol+U single point with band energies, 2 runs (20 atoms, 192 k-points, spin-polarised): 12 s (bands at 41 k-points) and 31 s (bands at 176 k-points) on 16 vCPUs (Intel Xeon).", "PBEsol+U DFPT permittivity and Born charges with their ground state (20 atoms, 192 k-points, further k-points of its own for the field's response, spin-polarised): 3.9 min on 16 vCPUs (Intel Xeon).", "phonopy, phonon spectrum and thermal properties from given force constants (20 atoms): 8 s on 4 vCPUs (Intel Xeon).", "phonopy, phonon density of states from given force constants (20 atoms): 2 s on 4 vCPUs (Intel Xeon).", "phonopy, phonon dispersion from given force constants (20 atoms): 2 s on 4 vCPUs (Intel Xeon).", "Together these used 56 vCPU-hours."]}}